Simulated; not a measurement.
{"formula": "LiTaO3", "space_group": "R3m", "property": "spin–orbit splittings at the band edges", "method": {"name": "r²SCAN with spin–orbit coupling", "program": "dft", "known_error": "In our tests on 11 semiconductors with no atom heavier than tellurium, r²SCAN's split-off energies were typically 5% under the measured ones (in Carrier and Wei, arXiv:cond-mat/0403409), while its gaps are usually too narrow, and its spin splittings have had only one test against measurement (Sakano et al., arXiv:1205.3005)."}, "notes": ["The bands, and so the gap, were made self-consistent with spin–orbit coupling, with no atom moved.", "Coordinates of k are in the reciprocal axes of the conventional cell.", "The remaining notes are on the crystal's structure and ground state.", "In a wide-gap oxide of Ti, V, Nb, Ta, Mo or W, the gap in r²SCAN is typically 0 to 15% below the measured edge of absorption, by our tests.", "With spin–orbit coupling a gap in r²SCAN is usually too narrow, so it needn't be nearer the real one than the gap without."], "values": {"r²SCAN_gap_without_the_coupling_eV": 3.59, "r²SCAN_gap_with_the_coupling_eV": 3.47, "valence_top_at": "zone-boundary point k = (0, 0, 1.5)", "conduction_bottom_at": "near k = (0.12, 0, 0.06)", "valence_spin_splitting_meV": 0, "valence_spin_splitting_coefficient_α_eV_Å": "under 0.05", "conduction_spin_splitting_meV": 120, "conduction_spin_splitting_coefficient_α_eV_Å": 0.33}, "measured": ["Measured on LiTaO3 (R3c): band gap 4.7 eV.", "Measured on LiTaO3 (R3c): band gap 4.8 eV."], "structure": {"cell": {"a": 5.509, "c": 7.002}, "sites": [["Li", "3a", 0, 0, 0], ["Ta", "3a", 0, 0, 0.3948], ["O", "9b", 0.1602, 0.8398, 0.1917]], "relaxed_in": "r²SCAN", "starting_structure": "a calculated one from the Alexandria database"}, "ground_state": {"method": "r²SCAN", "program": "dft", "energy_above_hull_meV_per_atom": 105, "magnetic_order": "none"}, "notes_on_the_results": {"notes": ["Without the coupling, the valence edge at the zone-boundary point k = (0, 0, 1.5) has three levels within 241 meV. With it, the second pair of levels there lies 235 meV lower than the first, and the third 247 meV lower. The closest fit to one threefold level has a split-off energy of 18 meV. That doesn't count as a value, since unrelated levels can fit so small an energy by chance.", "Without the coupling, the conduction edge isn't a threefold level that lies clear of the other bands, so it gets no split-off energy.", "Spins at the valence edge: the band's two branches lie within 1 meV of each other. Near the zone-boundary point k = (0, 0, 1.5) they have no splitting that is linear in k, or one with a coefficient under 0.05 eV Å.", "Spins at the conduction edge: the band's two branches lie 116 meV apart. The edge lies 0.174 Å⁻¹ from Γ, where time reversal makes them meet, and 26 meV lower than the band there. Near Γ they part by 2αk, with a linear coefficient α of 0.33 eV Å along [0 0 1] and next to nothing across it. The edge's offset is partly in a direction with less splitting, and parts the levels only as 0.056 Å⁻¹ would at the largest α. The two branches carry next to no spin.", "The remaining notes are on the crystal's structure and ground state.", "The crystal lies 105 meV per atom above another structure of this formula, a measured one (COD 2101846) in space group R3c."]}, "run_times": {"this_property": ["r²SCAN+SOC single point with band energies (5 atoms, 128 k-points, with a search for the band edges over many further k-points): 18 s on 4 vCPUs (Intel Xeon)."]}}